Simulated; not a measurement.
{"series": "Guests in place of Ni at the Σ5 (310)[001] symmetric tilt boundary of NiSi2 (fluorite)", "what_changes": "the guest", "about": "These values are gathered from the members' own records, and the series may have further members that aren't given here. A pair of members is compared in the methods that have both. The methods disagree on it if two put it in opposite orders, each by more than any stated margin, and it's otherwise too close to tell if one is within that margin. Signs are counted likewise. A percentage is null where the mean size is within the margin. Agreement between methods doesn't show that they're right.", "quantities": [{"quantity": "segregation energy, in eV: the guest's lowest form at the boundary less its lowest in the bulk, so negative where it's bound", "methods_and_checks": [{"for": ["Mg in place of Ni", "Al in place of Ni", "Si in place of Ni", "P in place of Ni", "S in place of Ni", "Cl in place of Ni", "Ti in place of Ni", "Cu in place of Ni", "Mo in place of Ni", "Ru in place of Ni", "W in place of Ni"], "about": "r²SCAN relaxations, from a learned potential's search, with the other methods as single points on those structures, scaled to their own lattices. They're at 0 K, with one guest in a small periodic cell. A guest is kept to its named sort of site, in the bulk too, though it may prefer another. In our tests on 6 cases in conducting compounds, twice the area moved the lowest segregation energy by 0.03 eV on average (3% of the mean size, and at most 0.05 eV), and the change in the work of separation by 0.02 eV on average (2% of the mean size, and at most 0.03 eV). Harder searches on other potentials found a form over 0.05 eV lower, in the bulk or at the boundary, in 1 of 20 random cases, and on the faces in 1 of 20. The wider cells were of NiAl, RuAl and TiN, the searches were in those, ZrN and TaN, and neither had a silicide or an antisite. Too few measurements could be compared to pass or fail our segregation energies in conducting compounds. Against the only one, a loosely measured free energy in NiAl, r²SCAN bound the guest too strongly, by 438% of the measured size."}, {"for": ["Mn in place of Ni", "Co in place of Ni"], "about": "r²SCAN relaxations, from a learned potential's search, with the other methods as single points on those structures, scaled to their own lattices. They're at 0 K, with one guest in a small periodic cell. A guest is kept to its named sort of site, in the bulk too, though it may prefer another. In our tests on 6 cases in conducting compounds, twice the area moved the lowest segregation energy by 0.03 eV on average (3% of the mean size, and at most 0.05 eV), and the change in the work of separation by 0.02 eV on average (2% of the mean size, and at most 0.03 eV). Harder searches on other potentials found a form over 0.05 eV lower, in the bulk or at the boundary, in 1 of 20 random cases, and on the faces in 1 of 20. The wider cells were of NiAl, RuAl and TiN, the searches were in those, ZrN and TaN, and neither had a silicide or an antisite. Too few measurements could be compared to pass or fail our segregation energies in conducting compounds. Against the only one, a loosely measured free energy in NiAl, r²SCAN bound the guest too strongly, by 438% of the measured size."}], "members": [{"member": "Mg in place of Ni", "r²SCAN": -3.05, "PBEsol": -2.86, "RPBE": -2.55}, {"member": "Al in place of Ni", "r²SCAN": -2.14, "PBEsol": -2.05, "RPBE": -1.77}, {"member": "Si in place of Ni", "r²SCAN": -1.6, "PBEsol": -1.53, "RPBE": -1.32}, {"member": "P in place of Ni", "r²SCAN": -1.75, "PBEsol": -1.58, "RPBE": -1.44}, {"member": "S in place of Ni", "r²SCAN": -2.62, "PBEsol": -2.36, "RPBE": -2.23}, {"member": "Cl in place of Ni", "r²SCAN": -3.21, "PBEsol": -2.98, "RPBE": -2.79}, {"member": "Ti in place of Ni", "r²SCAN": -2.11, "PBEsol": -1.82, "RPBE": -1.79}, {"member": "Mn in place of Ni", "r²SCAN": 0.59, "PBEsol": 0.45, "RPBE": 0.35}, {"member": "Co in place of Ni", "r²SCAN": 0.16, "PBEsol": 0.13, "RPBE": 0.1}, {"member": "Cu in place of Ni", "r²SCAN": -1.45, "PBEsol": -1.28, "RPBE": -1.2}, {"member": "Mo in place of Ni", "r²SCAN": -0.96, "PBEsol": -0.98, "RPBE": -0.94}, {"member": "Ru in place of Ni", "r²SCAN": 0.04, "PBEsol": 0.05, "RPBE": 0.05}, {"member": "W in place of Ni", "r²SCAN": -0.82, "PBEsol": -0.88, "RPBE": -0.82}], "agreement": {"margin": 0.05, "PBEsol against r²SCAN": {"on_each_member's_sign": {"agree": 12, "disagree": 0, "too_close_to_tell": 1}, "on_each_pair's_order": {"agree": 76, "disagree": 0, "too_close_to_tell": 2}, "mean_difference": 0.0946, "mean_absolute_difference_as_percent_of_the_mean_size": 8.4, "mean_absolute_difference_in_changes_between_members_as_percent_of_their_mean_size": 11.2}, "RPBE against r²SCAN": {"on_each_member's_sign": {"agree": 12, "disagree": 0, "too_close_to_tell": 1}, "on_each_pair's_order": {"agree": 76, "disagree": 0, "too_close_to_tell": 2}, "mean_difference": 0.198, "mean_absolute_difference_as_percent_of_the_mean_size": 15.5, "mean_absolute_difference_in_changes_between_members_as_percent_of_their_mean_size": 18.1}}}, {"quantity": "change in the ideal work of separation, in eV for each guest, when the boundary is parted into two free faces, with the guest in its lowest form on or just under either face", "methods_and_checks": [{"for": ["Mg in place of Ni", "Al in place of Ni", "Si in place of Ni", "S in place of Ni", "Cl in place of Ni", "Ti in place of Ni", "Cu in place of Ni", "Mo in place of Ni", "Ru in place of Ni", "W in place of Ni"], "about": "r²SCAN relaxations, from a learned potential's search, with the other methods as single points on those structures, scaled to their own lattices. They're at 0 K, with one guest in a small periodic cell. A guest is kept to its named sort of site, in the bulk too, though it may prefer another. In our tests on 6 cases in conducting compounds, twice the area moved the lowest segregation energy by 0.03 eV on average (3% of the mean size, and at most 0.05 eV), and the change in the work of separation by 0.02 eV on average (2% of the mean size, and at most 0.03 eV). Harder searches on other potentials found a form over 0.05 eV lower, in the bulk or at the boundary, in 1 of 20 random cases, and on the faces in 1 of 20. The wider cells were of NiAl, RuAl and TiN, the searches were in those, ZrN and TaN, and neither had a silicide or an antisite. Too few measurements could be compared to pass or fail our changes to cohesion in conducting compounds. r²SCAN had the right sign for 0 of 2 guests that mechanical tests find to strengthen NiAl's boundaries, or for 2 of 2 with the guest left where the cut finds it. No other compound was checked."}, {"for": ["Mn in place of Ni", "Co in place of Ni"], "about": "r²SCAN relaxations, from a learned potential's search, with the other methods as single points on those structures, scaled to their own lattices. They're at 0 K, with one guest in a small periodic cell. A guest is kept to its named sort of site, in the bulk too, though it may prefer another. In our tests on 6 cases in conducting compounds, twice the area moved the lowest segregation energy by 0.03 eV on average (3% of the mean size, and at most 0.05 eV), and the change in the work of separation by 0.02 eV on average (2% of the mean size, and at most 0.03 eV). Harder searches on other potentials found a form over 0.05 eV lower, in the bulk or at the boundary, in 1 of 20 random cases, and on the faces in 1 of 20. The wider cells were of NiAl, RuAl and TiN, the searches were in those, ZrN and TaN, and neither had a silicide or an antisite. Too few measurements could be compared to pass or fail our changes to cohesion in conducting compounds. r²SCAN had the right sign for 0 of 2 guests that mechanical tests find to strengthen NiAl's boundaries, or for 2 of 2 with the guest left where the cut finds it. No other compound was checked."}], "members": [{"member": "Mg in place of Ni", "note": "A form that counts on the faces moves three or more of the host's atoms by over 0.6 Å in this narrow cell, so its energy may depend on the coverage. So its faces are metastable, and the value of a guest that disturbs them is unsure by up to about 0.9 eV. ", "r²SCAN": -1.62, "PBEsol": -1.71, "RPBE": -1.25}, {"member": "Al in place of Ni", "note": "Relaxed again without the guest, the host of the form that the cut leaves ends in another form, 0.23 eV below the clean parted cell in r²SCAN. The guest's energies there count from that host. If it takes that form only once the guest has gone, they're too high by as much. So its faces are metastable, and the value of a guest that disturbs them is unsure by up to about 0.9 eV. ", "r²SCAN": -0.99, "PBEsol": -1.03, "RPBE": -0.67}, {"member": "Si in place of Ni", "note": "Relaxed again without the guest, the host of the form that the cut leaves ends in another form, 0.23 eV below the clean parted cell in r²SCAN. The guest's energies there count from that host. If it takes that form only once the guest has gone, they're too high by as much. So its faces are metastable, and the value of a guest that disturbs them is unsure by up to about 0.9 eV. ", "r²SCAN": -1.02, "PBEsol": -0.85, "RPBE": -0.74}, {"member": "S in place of Ni", "note": "A form that counts on the faces moves three or more of the host's atoms by over 0.6 Å in this narrow cell, so its energy may depend on the coverage. So its faces are metastable, and the value of a guest that disturbs them is unsure by up to about 0.9 eV. ", "r²SCAN": -2.61, "PBEsol": -2.25, "RPBE": -2.23}, {"member": "Cl in place of Ni", "note": "A form on the faces that relaxed about 0.3 eV lower isn't counted, since in it the guest and another defect lie apart. A form that counts on the faces moves three or more of the host's atoms by over 0.6 Å in this narrow cell, so its energy may depend on the coverage. So its faces are metastable, and the value of a guest that disturbs them is unsure by up to about 0.9 eV. ", "r²SCAN": -3.82, "PBEsol": -3.3, "RPBE": -3.43}, {"member": "Ti in place of Ni", "note": "A form that counts on the faces moves three or more of the host's atoms by over 0.6 Å in this narrow cell, so its energy may depend on the coverage. So its faces are metastable, and the value of a guest that disturbs them is unsure by up to about 0.9 eV. ", "r²SCAN": -0.06, "PBEsol": -0.14, "RPBE": 0.05}, {"member": "Mn in place of Ni", "note": "So its faces are metastable, and the value of a guest that disturbs them is unsure by up to about 0.9 eV. ", "r²SCAN": -0.02, "PBEsol": 0.24, "RPBE": 0.21}, {"member": "Co in place of Ni", "note": "So its faces are metastable, and the value of a guest that disturbs them is unsure by up to about 0.9 eV. ", "r²SCAN": 0.38, "PBEsol": 0.33, "RPBE": 0.28}, {"member": "Cu in place of Ni", "note": "Relaxed again without the guest, the host of the form that the cut leaves ends in another form, 0.23 eV below the clean parted cell in r²SCAN. The guest's energies there count from that host. If it takes that form only once the guest has gone, they're too high by as much. So its faces are metastable, and the value of a guest that disturbs them is unsure by up to about 0.9 eV. ", "r²SCAN": -0.22, "PBEsol": -0.31, "RPBE": -0.17}, {"member": "Mo in place of Ni", "note": "A form that counts on the faces moves three or more of the host's atoms by over 0.6 Å in this narrow cell, so its energy may depend on the coverage. So its faces are metastable, and the value of a guest that disturbs them is unsure by up to about 0.9 eV. ", "r²SCAN": -0.02, "PBEsol": -0.23, "RPBE": -0.07}, {"member": "Ru in place of Ni", "note": "So its faces are metastable, and the value of a guest that disturbs them is unsure by up to about 0.9 eV. ", "r²SCAN": 0.29, "PBEsol": 0.23, "RPBE": 0.23}, {"member": "W in place of Ni", "note": "A form that counts on the faces moves three or more of the host's atoms by over 0.6 Å in this narrow cell, so its energy may depend on the coverage. So its faces are metastable, and the value of a guest that disturbs them is unsure by up to about 0.9 eV. ", "r²SCAN": -0.04, "PBEsol": -0.23, "RPBE": -0.08}], "agreement": {"margin": 0.05, "PBEsol against r²SCAN": {"on_each_member's_sign": {"agree": 9, "disagree": 0, "too_close_to_tell": 3}, "on_each_pair's_order": {"agree": 58, "disagree": 0, "too_close_to_tell": 8}, "mean_difference": 0.0417, "mean_absolute_difference_as_percent_of_the_mean_size": 19.1, "mean_absolute_difference_in_changes_between_members_as_percent_of_their_mean_size": 18.4}, "RPBE against r²SCAN": {"on_each_member's_sign": {"agree": 8, "disagree": 0, "too_close_to_tell": 4}, "on_each_pair's_order": {"agree": 57, "disagree": 0, "too_close_to_tell": 9}, "mean_difference": 0.157, "mean_absolute_difference_as_percent_of_the_mean_size": 21.5, "mean_absolute_difference_in_changes_between_members_as_percent_of_their_mean_size": 16.3}}}]}